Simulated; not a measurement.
{"formula": "Hf7TiO16", "space_group": "P1", "property": "Seebeck coefficient against doping and temperature", "of": {"carriers": "electrons"}, "method": {"name": "Boltzmann equation at a constant relaxation time, on r²SCAN's bands with spin–orbit coupling", "program": "The DFT code and BoltzTraP2 26.3.1"}, "notes": ["BoltzTraP2 interpolated the bands from 154 k-points that symmetry leaves distinct, and misses further points near the edges by about 2 meV.", "Each mass is that of one parabolic band with as many electrons and the same conductivity or Seebeck coefficient.", "The values without an axis are for grains of all orientations side by side. In so low a symmetry the axes are the conductivity's principal ones, which are found anew at each doping and temperature.", "While one sign of carrier conducts, the coefficient depends on how the relaxation time changes with energy, and not on its length. The second set of values has scattering in proportion to the density of states, which in doped crystals missed measurements by more, nearly always falling short, and sometimes had the wrong sign.", "Doping only moves the Fermi level in the static crystal's bands, which is crude at 10²¹ per cm³. Phonon drag and polarons are left out, and whether the crystal can be so doped or so heated isn't calculated.", "The remaining notes are on the crystal's structure and ground state.", "In a wide-gap oxide of Ti, V, Nb, Ta, Mo or W, the gap in r²SCAN is typically 0 to 15% below the measured edge of absorption, by our tests."], "caution": "Some of these results are doubtful; see the notes after them.", "values": {"net_doping_per_cm3": [1e+18, 1e+19, 1e+20, 1e+21], "seebeck_coefficient_microvolt_per_K": {"300 K": [-782, -583, -385, -184], "600 K": [-819, -620, -422, -221], "900 K": [-830, -632, -433, -231]}, "seebeck_coefficient_with_scattering_by_density_of_states_microvolt_per_K": {"300 K": [-770, -572, -374, -183], "600 K": [-827, -628, -430, -231], "900 K": [-839, -640, -442, -240]}, "seebeck_coefficient_by_axis_microvolt_per_K": {"best conducting": {"300 K": [-774, -575, -376, -171], "600 K": [-808, -609, -411, -216], "900 K": [-841, -643, -444, -247]}, "second": {"300 K": [-811, -612, -414, -220], "600 K": [-842, -644, -444, -234], "900 K": [-818, -620, -420, -211]}, "third": {"300 K": [-757, -558, -359, -157], "600 K": [-796, -598, -399, -198], "900 K": [-812, -614, -415, -213]}}, "conductivity_over_relaxation_time_1e18_per_ohm_m_s": {"300 K": [0.0013, 0.013, 0.13, 1.2], "600 K": [0.00083, 0.0083, 0.082, 0.77], "900 K": [0.00062, 0.0062, 0.061, 0.58]}, "conductivity_over_relaxation_time_by_axis_1e18_per_ohm_m_s": {"best conducting": {"300 K": [0.0024, 0.024, 0.24, 2.2], "600 K": [0.0014, 0.014, 0.13, 1.2], "900 K": [0.001, 0.01, 0.1, 0.97]}, "second": {"300 K": [0.0011, 0.011, 0.11, 1.0], "600 K": [0.00089, 0.0089, 0.088, 0.85], "900 K": [0.00067, 0.0067, 0.067, 0.62]}, "third": {"300 K": [0.00048, 0.0048, 0.047, 0.39], "600 K": [0.00025, 0.0025, 0.024, 0.22], "900 K": [0.00017, 0.0017, 0.016, 0.15]}}, "fermi_level_above_the_conduction_band_bottom_eV": {"300 K": [-0.19, -0.13, -0.07, -0.01], "600 K": [-0.42, -0.31, -0.19, -0.06], "900 K": [-0.67, -0.49, -0.31, -0.12]}, "conductivity_mass_in_electron_masses": {"300 K": [21, 21, 21, 24], "600 K": [34, 34, 34, 37], "900 K": [46, 46, 46, 49]}, "seebeck_mass_in_electron_masses": {"300 K": [9.3, 9.3, 9.2, 8.3], "600 K": [6.2, 6.2, 6.2, 5.7], "900 K": [4.5, 4.5, 4.5, 4.2]}, "highest_power_factor_over_relaxation_time_1e10_W_per_m_K2_s": {"300 K": 4.0, "600 K": 3.8, "900 K": 3.1}, "doping_at_that_power_factor_per_cm3": {"300 K": 9e+20, "600 K": 1e+21, "900 K": 1e+21}, "seebeck_coefficient_at_that_power_factor_microvolt_per_K": {"300 K": -194, "600 K": -221, "900 K": -231}, "gap_of_these_bands_eV": 3.45}, "structure": {"cell": {"a": 7.06, "b": 7.124, "c": 7.235, "alpha": 118.87, "beta": 119.17, "gamma": 90.49}, "sites": [["Hf", "1a", 0, 0, 0], ["Hf", "1a", 0.0075, 0.5163, 0.0634], ["Hf", "1a", 0.0269, 0.5351, 0.5632], ["Hf", "1a", 0.4781, 0.4805, 0.4979], ["Hf", "1a", 0.4913, 0.5043, 0.9958], ["Hf", "1a", 0.5164, 0.0303, 0.5565], ["Hf", "1a", 0.9709, 0.9864, 0.4948], ["Ti", "1a", 0.5167, 0.0335, 0.071], ["O", "1a", 0.0901, 0.3517, 0.2545], ["O", "1a", 0.1578, 0.5201, 0.8902], ["O", "1a", 0.1704, 0.915, 0.8098], ["O", "1a", 0.2937, 0.1664, 0.6597], ["O", "1a", 0.3516, 0.706, 0.3921], ["O", "1a", 0.3646, 0.1249, 0.3001], ["O", "1a", 0.3793, 0.6273, 0.7487], ["O", "1a", 0.4819, 0.3355, 0.1593], ["O", "1a", 0.5891, 0.8594, 0.2433], ["O", "1a", 0.6491, 0.0246, 0.9026], ["O", "1a", 0.6568, 0.4096, 0.7998], ["O", "1a", 0.8001, 0.6686, 0.6678], ["O", "1a", 0.8363, 0.2129, 0.3938], ["O", "1a", 0.8638, 0.6293, 0.3029], ["O", "1a", 0.8755, 0.1294, 0.7555], ["O", "1a", 0.9851, 0.8443, 0.1669]], "relaxed_in": "r²SCAN", "starting_structure": "an ordered model of a disordered alloy, made by putting other elements into a structure from the Materials Project or the Crystallography Open Database and relaxing it with the learned potential PET-OMat"}, "ground_state": {"method": "r²SCAN", "program": "dft", "energy_above_hull_meV_per_atom": 38, "magnetic_order": "none"}, "notes_on_the_results": {"notes": ["The electrons are so heavy that they may hop rather than move in bands, which the calculation assumes.", "The bands have a gap of 3.45 eV, against a gap of 3.46 eV without spin–orbit coupling.", "Within 0.3 eV of their bottom, the conduction bands have minima at Γ (one valley) and at Γ (one valley, 0.08 eV higher).", "The highest power factor is sought among the dopings of 10¹⁷ to 10²¹ per cm³ that give the coefficient the carriers' own sign, and leave the Fermi level within 0.5 eV of the gap. At 600 and 900 K it is still rising at one of those limits."], "on_the_method": {"known_error": "In our only tests with gaps over 1 eV in r²SCAN, on three oxides and TiCoSb, whose gaps reach 2.2 eV, it fell short of all 14 measured coefficients, typically by a third."}}, "run_times": {"this_property": ["r²SCAN+SOC single point with band energies, 2 runs (24 atoms, 48 k-points): 1.9 min (bands at 76 k-points) and 3.0 min (bands at 114 k-points) on 16 vCPUs (AMD EPYC).", "BoltzTraP2, band interpolation and Boltzmann transport (24 atoms, 30 bands, 154 irreducible k-points): 9 s on 4 vCPUs (AMD EPYC).", "BoltzTraP2, band interpolation and search for valleys (24 atoms, 30 bands, 154 irreducible k-points): 2 s on 4 vCPUs (AMD EPYC).", "Together these used 78 vCPU-minutes."]}}